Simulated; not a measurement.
{"formula": "HfTiSe4", "space_group": "P2/m", "property": "band gap", "method": {"name": "HSE06, without phonons or spin–orbit coupling, but for the values that name the coupling", "program": "dft"}, "notes": ["The change that spin–orbit coupling makes to the gap is from HSE06 made self-consistent with it.", "The gap with the coupling is the one to compare with measurement.", "In our tests on 16 gaps under 4 eV, HSE06 with the coupling was 0.2 eV narrower than measured on average, and it can be 1 eV narrower in an ionic crystal.", "Coordinates of k are in the reciprocal axes of the conventional cell."], "structure": {"cell": {"a": 6.129, "b": 3.657, "c": 6.335, "beta": 90.04}, "sites": [["Hf", "1a", 0, 0, 0], ["Ti", "1f", 0, 0.5, 0.5], ["Se", "2m", 0.2472, 0, 0.3429], ["Se", "2n", 0.2543, 0.5, 0.8241]], "relaxed_in": "r²SCAN+rVV10", "starting_structure": "a calculated one from the Materials Project"}, "values": {"band_gap_eV": 0.47, "gap_type": "indirect", "valence_top_at": "Γ", "conduction_bottom_at": "zone-boundary point k = (0.5, 0.5, −0.5)", "least_direct_gap_eV": 0.61, "least_direct_gap_at": "Γ", "band_gap_with_spin_orbit_eV": 0.27, "least_direct_gap_with_spin_orbit_eV": 0.42}, "ground_state": {"method": "r²SCAN+rVV10", "program": "dft", "energy_above_hull_meV_per_atom": 15, "band_gap_eV": 0.06, "band_gap_with_spin_orbit_eV": 0.0, "magnetic_order": "none"}, "notes_on_the_results": {"on_the_method": {"known_error": "In our tests on 27 semiconductors to which it gave under 1 eV, HSE06 missed the measured gap by 0.2 eV on average."}}, "run_times": {"this_property": ["HSE06 single point with band energies, 2 runs (6 atoms, 108 k-points): 24 s (bands at 7 k-points) and 29 s (bands at 5 k-points) on 16 vCPUs (AMD EPYC).", "HSE06 single point (6 atoms, 108 k-points): 51 s on 16 vCPUs (AMD EPYC).", "HSE06+SOC single point with band energies, 2 runs (6 atoms, 108 k-points): 3.4 min (bands at 5 k-points) and 3.7 min (bands at 1 k-point) on 16 vCPUs (AMD EPYC).", "Together these used 2.4 vCPU-hours."]}}